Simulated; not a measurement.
{"formula": "Ca2Ag9Sn", "space_group": "R-3m", "property": "plasma frequency and Fermi velocity", "method": {"name": "r²SCAN", "program": "The DFT code and BoltzTraP2 26.3.1", "known_error": "In our tests on 28 metals, its plasma frequencies missed the measured ones by 13% in the median and were mostly too high, most of all in the magnets Fe and FeSn, at 1.7 and 2.6 times the measured."}, "notes": ["BoltzTraP2 interpolated the bands from 264 irreducible k-points. The sums over the Fermi surface are at 300 K, without spin–orbit coupling. The plasma frequency is Drude's, unscreened. All electrons are taken to have one mean free path λ, which isn't calculated. Correlations that make electrons heavier are left out."], "structure": {"cell": {"a": 5.637, "c": 27.339}, "sites": [["Ca", "6c", 0, 0, 0.366], ["Ag", "3a", 0, 0, 0], ["Ag", "6c", 0, 0, 0.1666], ["Ag", "18h", 0.1645, 0.8355, 0.749], ["Sn", "3b", 0, 0, 0.5]], "relaxed_in": "r²SCAN", "starting_structure": "a calculated one from the Alexandria database"}, "values": {"plasma_frequency_eV": 4.28, "rms_fermi_velocity_1e5_m_per_s": 6.88, "resistivity_times_mean_free_path_1e-16_ohm_m2": 20.2, "lowest_plasma_frequency_eV": 4.06, "highest_plasma_frequency_eV": 4.7, "resistivity_times_mean_free_path_along_best_axis_1e-16_ohm_m2": 18.4, "resistivity_times_mean_free_path_along_worst_axis_1e-16_ohm_m2": 21.3}, "ground_state": {"method": "r²SCAN", "program": "dft", "energy_above_hull_meV_per_atom": 126, "magnetic_order": "none"}, "notes_on_the_results": {"notes": ["The plasma frequency is 4.06 eV in the ab plane and 4.70 along c, with a root mean square of 4.28. On their own k-mesh, these sums have 0.31 states per eV and atom at the Fermi level.", "The resistivity times λ is 21.3 × 10⁻¹⁶ Ω m² in the ab plane and 18.4 along c, with a harmonic mean of 20.2."]}, "run_times": {"this_property": ["r²SCAN single point with band energies (12 atoms, 196 k-points, bands at 40 k-points): 30 s on 4 vCPUs (Intel Xeon).", "r²SCAN single point with band energies, 4 runs (12 atoms, 196 k-points): from 13 s (bands at 98 k-points) to 44 s (bands at 320 k-points) on 16 vCPUs (Intel Xeon), summing to 2.0 min.", "BoltzTraP2, band interpolation and Boltzmann transport, 3 runs (12 atoms, 6 bands): from 5 s (40 irreducible k-points) to 7 s (264 irreducible k-points) on 4 vCPUs (Intel Xeon), summing to 18 s.", "Together these used 36 vCPU-minutes."]}}